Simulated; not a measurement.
{"formula": "Zr5Co3", "space_group": "P6_3/mcm", "property": "electric field gradients and quadrupole couplings", "method": {"name": "r²SCAN", "program": "dft", "known_error": "In our tests on 74 crystals, none a known magnet or with a U, 83 quadrupole couplings lay typically 10% from the measured ones, but small ones can be far off, and in four salts with nearly degenerate d orbitals Fe's Mössbauer splittings were mostly 1.6 to 3 times too large."}, "notes": ["The gradients are for atoms at rest. Vzz is the tensor's principal value of largest size. A coupling is the size of eQVzz/h, for the isotope's tabulated quadrupole moment Q (Stone, IAEA, INDC(NDS)-0833, 2021). A site's number counts its element's sites in the structure's order.", "The remaining notes are on the crystal's structure and ground state.", "r²SCAN puts the magnetic metals Cr, Fe and Co too low in energy beside many of their compounds, so one that has been made can seem unstable, most of all where that element is among its competing phases.", "r²SCAN can give a metal moments that are too large, or that the real one lacks, and can choose the wrong order."], "caution": "Some of these results are doubtful; see the notes after them.", "values": {"sites": {"Zr1": {"Vzz_1e21_V_per_m2": 7.45, "asymmetry": 0.24, "isotope": "91Zr", "quadrupole_coupling_size_MHz": 31.7, "highest_NQR_line_MHz": 9.4}, "Zr2": {"Vzz_1e21_V_per_m2": 4.39, "asymmetry": 0.82, "isotope": "91Zr", "quadrupole_coupling_size_MHz": 18.7, "highest_NQR_line_MHz": 5.09}, "Co": {"Vzz_1e21_V_per_m2": 2.45, "asymmetry": 0.4, "Vzz_axis": "at right angles to c (towards a neighbouring Zr)", "isotope": "59Co", "quadrupole_coupling_size_MHz": 24.9, "highest_NQR_line_MHz": 5.24}}}, "structure": {"cell": {"a": 7.649, "c": 5.66}, "sites": [["Zr", "4d", "1/3", "2/3", 0], ["Zr", "6g", 0.2427, 0, 0.25], ["Co", "6g", 0.6001, 0, 0.25]], "relaxed_in": "r²SCAN", "starting_structure": "a calculated one from the Alexandria database"}, "ground_state": {"method": "r²SCAN", "program": "dft", "energy_above_hull_meV_per_atom": 116, "magnetic_order": "antiferromagnetic"}, "notes_on_the_results": {"notes": ["By Löwdin's projections, Co's d orbitals hold 7.90 electrons, and dxy + dx²−y² − (dxz + dyz)/2 − dz² is 0.00, with z along the axis of Vzz. These counts move charge from anions to cations, so they compare only between sites with like neighbours, and to about 0.03 electron. A positive imbalance makes Vzz more positive, but uneven p orbitals, which aren't counted, often outweigh it.", "At Zr1 and Zr2, a coarser mesh of k-points may change the gradient by up to a quarter, or by 0.04 × 10²¹ V/m² where it is small.", "The gradients are those of the magnetic state, whose order, uneven filling of the orbitals or slight distortion can give a site a gradient or an asymmetry that the structure's symmetry forbids. Where it makes a site's atoms differ, the largest is given. Vzz runs from −1.42 to +2.45 at Co and from +1.90 to +4.39 at Zr2. An NQR line leaves out the hyperfine field of that order, which would split it.", "Where the asymmetry is near 1, Vzz's sign and axis say little.", "The remaining notes are on the crystal's structure and ground state.", "In its magnetic order, a distortion strains the crystal by up to 2.0% and shifts atoms by up to 0.05 Å, which is averaged out in the structure that is given."]}, "run_times": {"this_property": ["r²SCAN single point with electric field gradients, 2 runs (32 atoms, spin-polarised): 1.7 min (180 k-points) and 2.3 min (108 k-points) on 16 vCPUs.", "r²SCAN single point (32 atoms, 216 k-points, spin-polarised): 6.2 min on 16 vCPUs (Intel Xeon).", "Together these used 2.7 vCPU-hours."]}}